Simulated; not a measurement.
{"formula": "TiP", "space_group": "P6_3/mmc", "property": "surface energy and work function", "of": {"face": "(1 0 -1 0)", "termination": "P (out of Ti2P), with 2 Ti (out of Ti2P) at 1.01 Å and 2 P at 2.02 Å beneath it as cut"}, "method": {"name": "r²SCAN on a slab", "program": "dft", "known_error": "In our r²SCAN tests, work functions were 0.2 eV too low on average and up to 0.7 (37 faces of 16 crystals), and five elements' mean surface energies within 21% of measurement; compounds' are untested."}, "notes": ["The surface stress is rough: in our test on one face of a metal, it went from 0.8 to 1.9 N/m with the mesh and the thickness.", "The cut isn't flat, but goes round some atoms.", "The cut breaks 29.4 Ti–Ti (3.39 to 3.50 Å) and 19.6 Ti–P (2.44 to 2.55 Å) bonds per nm², for the two new faces together.", "The slab is bare and stoichiometric. A learned potential (PET-OMat) chose its cut and starting positions, from which r²SCAN relaxed it. A reconstruction may have been missed, and no other thickness was tried."], "caution": "The crystal's structure or ground state is in some doubt; see the notes after the results.", "values": {"surface_energy_J_per_m2": 1.38, "work_function_eV": 4.42, "tensile_surface_stress_averaged_over_directions_N_per_m": 0.9, "outer_atoms_move_out_from_slab_middle_A": {"P": -0.13}}, "structure": {"cell": {"a": 3.498, "c": 11.677}, "sites": [["Ti", "4f", "1/3", "2/3", 0.6165], ["P", "2a", 0, 0, 0], ["P", "2c", "1/3", "2/3", 0.25]], "relaxed_in": "r²SCAN", "starting_structure": "a calculated one from the Materials Project", "slab": {"atoms": 32, "thickness_A": 12.1, "surface_cell": {"a": 3.5, "b": 11.68, "gamma": 90.0}}}, "ground_state": {"method": "r²SCAN", "program": "dft", "energy_above_hull_meV_per_atom": 0, "magnetic_order": "none"}, "notes_on_the_results": {"notes": ["The remaining notes are on the crystal's structure and ground state.", "Learned potentials relaxed some other structures of this formula and put them higher, and DFT didn't calculate them, so one may still be lower."]}, "run_times": {"this_property": ["The learned potential PET-OMat, first guess at the structure, which DFT may not use (8 atoms): 16 s on 4 vCPUs (Intel Xeon).", "The learned potential PET-OMat, screening and relaxations of candidate slabs, 3 runs (at most 112 atoms): from 20 s (1 face) to 2.2 min (13 faces) on 16 vCPUs (AMD EPYC), summing to 3.5 min.", "r²SCAN relaxation in a fixed cell, 2 runs (32 atoms, cell with vacuum): 55 s (44 k-points, 5 steps) and 9.7 min (33 k-points, 6 steps) on 4 vCPUs.", "r²SCAN relaxation in a fixed cell, 2 runs (cell with vacuum): 26 s (16 atoms, 66 k-points, 5 steps) and 69 s (64 atoms, 18 k-points, 4 steps) on 16 vCPUs (AMD EPYC).", "r²SCAN single point, 4 runs: from 36 s (8 atoms, 1,760 k-points) to 3.7 min (32 atoms, 80 k-points, cell with vacuum) on 4 vCPUs, summing to 6.7 min.", "r²SCAN single point, 4 runs: from 25 s (16 atoms, 144 k-points, cell with vacuum) to 83 s (64 atoms, 40 k-points, cell with vacuum) on 16 vCPUs (AMD EPYC), summing to 2.8 min.", "Together these used 3.3 vCPU-hours.", "These runs were for 4 cuts of its faces together."]}}